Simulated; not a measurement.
{"series": "Responses to fields and strains: Fluorite oxides with 2 Fe on cation sites and 1 anion vacancy, in a cell of 32 formula units, stress-free", "what_changes": "the host", "about": "These values are gathered from the members' own records, and the series may have further members that aren't given here. A pair of members is compared in the methods that have both. The methods disagree on it if two put it in opposite orders, each by more than any stated margin, and it's otherwise too close to tell if one is within that margin. Signs are counted likewise. A percentage is null where the mean size is within the margin. Agreement between methods doesn't show that they're right.", "quantities": [{"quantity": "the polar phase's mean static permittivity", "methods_and_checks": ["DFT, for one domain at 0 K, from structures that the learned potential PET-MAD proposed. Each functional has its own relaxations. Against measurements, the static permittivity of stress-free cells in r²SCAN+rVV10 had errors of −31 to +145% (8 values) in HfO2 and its alloys and −11 to +27% (6 values) in ZrO2 and its alloys."], "members": [{"member": "Hf0.5Zr0.5O2", "r²SCAN+rVV10": 24.1, "r²SCAN": 24.6, "PBEsol": 25.9, "LDA": 24.6, "HSE06": 23.3}, {"member": "HfO2", "r²SCAN+rVV10": 22.0, "r²SCAN": 22.7, "PBEsol": 23.9, "LDA": 22.7, "HSE06": 21.6}, {"member": "ZrO2", "r²SCAN+rVV10": 26.6, "r²SCAN": 27.4, "PBEsol": 28.0, "LDA": 26.6, "HSE06": 26.1}], "agreement": {"margin": 0.3, "all methods": {"on_each_member's_sign": {"agree": 3, "disagree": 0}, "on_each_pair's_order": {"agree": 3, "disagree": 0}}, "r²SCAN against r²SCAN+rVV10": {"on_each_member's_sign": {"agree": 3, "disagree": 0}, "on_each_pair's_order": {"agree": 3, "disagree": 0}, "mean_difference": 0.667, "mean_absolute_difference_as_percent_of_the_mean_size": 2.8, "mean_absolute_difference_in_changes_between_members_as_percent_of_their_mean_size": 6.5}, "PBEsol against r²SCAN+rVV10": {"on_each_member's_sign": {"agree": 3, "disagree": 0}, "on_each_pair's_order": {"agree": 3, "disagree": 0}, "mean_difference": 1.7, "mean_absolute_difference_as_percent_of_the_mean_size": 7.0, "mean_absolute_difference_in_changes_between_members_as_percent_of_their_mean_size": 10.9}, "LDA against r²SCAN+rVV10": {"on_each_member's_sign": {"agree": 3, "disagree": 0}, "on_each_pair's_order": {"agree": 3, "disagree": 0}, "mean_difference": 0.4, "mean_absolute_difference_as_percent_of_the_mean_size": 1.7, "mean_absolute_difference_in_changes_between_members_as_percent_of_their_mean_size": 15.2}, "HSE06 against r²SCAN+rVV10": {"on_each_member's_sign": {"agree": 3, "disagree": 0}, "on_each_pair's_order": {"agree": 3, "disagree": 0}, "mean_difference": -0.567, "mean_absolute_difference_as_percent_of_the_mean_size": 2.3, "mean_absolute_difference_in_changes_between_members_as_percent_of_their_mean_size": 8.7}}}, {"quantity": "the polar phase's e33, in C/m²", "methods_and_checks": ["DFT, for one domain at 0 K, from structures that the learned potential PET-MAD proposed. Each functional has its own relaxations. Signs are for an axis along the polarisation, as counted from the fluorite structure. This quantity wasn't checked against measurements in HfO2 or ZrO2."], "members": [{"member": "Hf0.5Zr0.5O2", "r²SCAN+rVV10": -1.75, "r²SCAN": -1.56, "PBEsol": -1.74, "LDA": -1.91, "HSE06": -1.47}, {"member": "HfO2", "r²SCAN+rVV10": -1.61, "r²SCAN": -1.56, "PBEsol": -1.64, "LDA": -1.69, "HSE06": -1.52}, {"member": "ZrO2", "r²SCAN+rVV10": -1.31, "r²SCAN": -1.18, "PBEsol": -1.24, "LDA": -1.38, "HSE06": -1.15}], "agreement": {"margin": 0.015, "all methods": {"on_each_member's_sign": {"agree": 3, "disagree": 0}, "on_each_pair's_order": {"agree": 2, "disagree": 1}}, "r²SCAN against r²SCAN+rVV10": {"on_each_member's_sign": {"agree": 3, "disagree": 0}, "on_each_pair's_order": {"agree": 2, "disagree": 0, "too_close_to_tell": 1}, "mean_difference": 0.123, "mean_absolute_difference_as_percent_of_the_mean_size": 7.9, "mean_absolute_difference_in_changes_between_members_as_percent_of_their_mean_size": 31.8}, "PBEsol against r²SCAN+rVV10": {"on_each_member's_sign": {"agree": 3, "disagree": 0}, "on_each_pair's_order": {"agree": 3, "disagree": 0}, "mean_difference": 0.0167, "mean_absolute_difference_as_percent_of_the_mean_size": 2.4, "mean_absolute_difference_in_changes_between_members_as_percent_of_their_mean_size": 22.7}, "LDA against r²SCAN+rVV10": {"on_each_member's_sign": {"agree": 3, "disagree": 0}, "on_each_pair's_order": {"agree": 3, "disagree": 0}, "mean_difference": -0.103, "mean_absolute_difference_as_percent_of_the_mean_size": 6.6, "mean_absolute_difference_in_changes_between_members_as_percent_of_their_mean_size": 20.5}, "HSE06 against r²SCAN+rVV10": {"on_each_member's_sign": {"agree": 3, "disagree": 0}, "on_each_pair's_order": {"agree": 2, "disagree": 1}, "mean_difference": 0.177, "mean_absolute_difference_as_percent_of_the_mean_size": 11.3, "mean_absolute_difference_in_changes_between_members_as_percent_of_their_mean_size": 43.2}}}, {"quantity": "the polar phase's d33 with its plane clamped, in pm/V", "methods_and_checks": ["DFT, for one domain at 0 K, from structures that the learned potential PET-MAD proposed. Each functional has its own relaxations. Signs are for an axis along the polarisation, as counted from the fluorite structure. This quantity wasn't checked against measurements in HfO2 or ZrO2."], "members": [{"member": "Hf0.5Zr0.5O2", "r²SCAN+rVV10": -4.7, "r²SCAN": -4.15, "PBEsol": -4.88, "LDA": -5.14, "HSE06": -3.8}, {"member": "HfO2", "r²SCAN+rVV10": -4.15, "r²SCAN": -4.07, "PBEsol": -4.49, "LDA": -4.37, "HSE06": -3.9}, {"member": "ZrO2", "r²SCAN+rVV10": -3.45, "r²SCAN": -3.13, "PBEsol": -3.42, "LDA": -3.64, "HSE06": -2.95}], "agreement": {"margin": 0.05, "all methods": {"on_each_member's_sign": {"agree": 3, "disagree": 0}, "on_each_pair's_order": {"agree": 2, "disagree": 1}}, "r²SCAN against r²SCAN+rVV10": {"on_each_member's_sign": {"agree": 3, "disagree": 0}, "on_each_pair's_order": {"agree": 3, "disagree": 0}, "mean_difference": 0.317, "mean_absolute_difference_as_percent_of_the_mean_size": 7.7, "mean_absolute_difference_in_changes_between_members_as_percent_of_their_mean_size": 37.6}, "PBEsol against r²SCAN+rVV10": {"on_each_member's_sign": {"agree": 3, "disagree": 0}, "on_each_pair's_order": {"agree": 3, "disagree": 0}, "mean_difference": -0.163, "mean_absolute_difference_as_percent_of_the_mean_size": 4.5, "mean_absolute_difference_in_changes_between_members_as_percent_of_their_mean_size": 29.6}, "LDA against r²SCAN+rVV10": {"on_each_member's_sign": {"agree": 3, "disagree": 0}, "on_each_pair's_order": {"agree": 3, "disagree": 0}, "mean_difference": -0.283, "mean_absolute_difference_as_percent_of_the_mean_size": 6.9, "mean_absolute_difference_in_changes_between_members_as_percent_of_their_mean_size": 20.0}, "HSE06 against r²SCAN+rVV10": {"on_each_member's_sign": {"agree": 3, "disagree": 0}, "on_each_pair's_order": {"agree": 2, "disagree": 1}, "mean_difference": 0.55, "mean_absolute_difference_as_percent_of_the_mean_size": 13.4, "mean_absolute_difference_in_changes_between_members_as_percent_of_their_mean_size": 52.0}}}, {"quantity": "the tetragonal phase's mean static permittivity", "methods_and_checks": ["DFT, for one domain at 0 K, from structures that the learned potential PET-MAD proposed. Each functional has its own relaxations. Against measurements, the static permittivity of stress-free cells in r²SCAN+rVV10 had errors of −31 to +145% (8 values) in HfO2 and its alloys and −11 to +27% (6 values) in ZrO2 and its alloys."], "members": [{"member": "Hf0.5Zr0.5O2", "note": "In HSE06 the tetragonal cell has distorted with the cell's own period, and only 65% of the Hf and Zr that could have eight bonds keep them. That can halve its permittivity. The other methods are in a less distorted form. In r²SCAN+rVV10 the tetragonal cell would deform if it were wholly free, so its permittivity is only that of a held cell. The other methods weren't tested for that. The tetragonal phase's ions don't respond linearly to fields of ±1 MV/cm in r²SCAN+rVV10, so its linear values may hold only for much smaller ones.", "PBEsol": 50.3, "LDA": 48.8, "HSE06": 36.2}, {"member": "HfO2", "note": "In every method the tetragonal cell has distorted with the cell's own period, and only 34 to 42% of the Hf and Zr that could have eight bonds keep them. That can halve its permittivity.", "r²SCAN+rVV10": 30.9, "r²SCAN": 31.6, "PBEsol": 32.3, "LDA": 31.9, "HSE06": 29.7}, {"member": "ZrO2", "note": "Its own record lists a doubt. In r²SCAN+rVV10 the tetragonal cell would deform if it were wholly free, so its permittivity is only that of a held cell. The other methods weren't tested for that.", "PBEsol": 50.5, "LDA": 40.2, "HSE06": 50.9}]}, {"quantity": "the monoclinic phase's mean static permittivity", "methods_and_checks": ["DFT, for one domain at 0 K, from structures that the learned potential PET-MAD proposed. Each functional has its own relaxations. Against measurements, the static permittivity of stress-free cells in r²SCAN+rVV10 had errors of −31 to +145% (8 values) in HfO2 and its alloys and −11 to +27% (6 values) in ZrO2 and its alloys."], "members": [{"member": "Hf0.5Zr0.5O2", "r²SCAN+rVV10": 18.8, "r²SCAN": 19.2, "PBEsol": 20.0, "LDA": 19.1, "HSE06": 18.3}, {"member": "HfO2", "r²SCAN+rVV10": 17.6, "r²SCAN": 18.0, "PBEsol": 18.8, "LDA": 18.1, "HSE06": 17.3}, {"member": "ZrO2", "r²SCAN+rVV10": 20.0, "r²SCAN": 20.4, "PBEsol": 21.2, "LDA": 20.1, "HSE06": 19.4}], "agreement": {"margin": 0.2, "all methods": {"on_each_member's_sign": {"agree": 3, "disagree": 0}, "on_each_pair's_order": {"agree": 3, "disagree": 0}}, "r²SCAN against r²SCAN+rVV10": {"on_each_member's_sign": {"agree": 3, "disagree": 0}, "on_each_pair's_order": {"agree": 3, "disagree": 0}, "mean_difference": 0.4, "mean_absolute_difference_as_percent_of_the_mean_size": 2.1, "mean_absolute_difference_in_changes_between_members_as_percent_of_their_mean_size": 0.0}, "PBEsol against r²SCAN+rVV10": {"on_each_member's_sign": {"agree": 3, "disagree": 0}, "on_each_pair's_order": {"agree": 3, "disagree": 0}, "mean_difference": 1.2, "mean_absolute_difference_as_percent_of_the_mean_size": 6.4, "mean_absolute_difference_in_changes_between_members_as_percent_of_their_mean_size": 0.0}, "LDA against r²SCAN+rVV10": {"on_each_member's_sign": {"agree": 3, "disagree": 0}, "on_each_pair's_order": {"agree": 3, "disagree": 0}, "mean_difference": 0.3, "mean_absolute_difference_as_percent_of_the_mean_size": 1.6, "mean_absolute_difference_in_changes_between_members_as_percent_of_their_mean_size": 16.7}, "HSE06 against r²SCAN+rVV10": {"on_each_member's_sign": {"agree": 3, "disagree": 0}, "on_each_pair's_order": {"agree": 3, "disagree": 0}, "mean_difference": -0.467, "mean_absolute_difference_as_percent_of_the_mean_size": 2.5, "mean_absolute_difference_in_changes_between_members_as_percent_of_their_mean_size": 12.5}}}]}